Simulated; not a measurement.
{"formula": "MnAl", "space_group": "P4/mmm", "property": "magnetocrystalline anisotropy and orbital moments", "method": {"name": "r²SCAN with spin–orbit coupling, in the projected form, by second variation, summed by tetrahedra", "program": "dft", "known_error": "On 20 ferromagnetic metals in our tests, given their measured structures and orders, it had the measured easy direction for 16 and the anisotropy constant within a factor of two for 10, but another order can reverse its sign. r²SCAN has no unique form for spins that can tilt. On 60 random magnets with small cells, in the DFT code but with smearing, older PAW data and coarser k-meshes, the spin–orbit part in its multicollinear form, which we trust less, differed from the projected form's by a median of 21%, and had the other sign for 6. In the projected form, second variation came within 10% of self-consistent runs for 56 of the 58 of those that had both."}, "notes": ["The remaining notes are on the crystal's structure and ground state.", "r²SCAN can give a metal moments that are too large, or that the real one lacks, and can choose the wrong order.", "r²SCAN's large moments on Mn made several metals' volumes over 5% too large in our tests."], "caution": "The crystal's structure or ground state is in some doubt; see the notes after the results.", "values": {"anisotropy_constant_MJ_per_m3": -0.19, "anisotropy_energy_meV_per_magnetic_atom": -0.032, "easy_plane_at_right_angles_to": "c", "direction_is_clear_of_the_k_point_error": true, "orbital_moments_μB": {"spins along c": {"Mn": 0.016}, "spins along a": {"Mn": 0.012}}}, "measured": ["The measured magnetocrystalline anisotropy constant is 1.7 MJ/m³ (quoted by Kurichenko et al., arXiv:2007.02177, 2020).", "Measured on MnAl (L1_0, P4/mmm): magnetic anisotropy constant 1.7 MJ/m³ (298 K).", "Measured on MnAl (phase not stated): magnetic anisotropy constant 1.7 MJ/m³ (298 K)."], "structure": {"cell": {"a": 2.784, "c": 3.583}, "sites": [["Mn", "1a", 0, 0, 0], ["Al", "1d", 0.5, 0.5, 0.5]], "relaxed_in": "r²SCAN", "starting_structure": "a calculated one from the Materials Project"}, "ground_state": {"method": "r²SCAN", "program": "dft", "energy_above_hull_meV_per_atom": 0, "magnetic_order": "antiferromagnetic"}, "notes_on_the_results": {"notes": ["In the calculated order, spins are parallel out to 2.78 Å, and opposed in all of the Mn–Mn pairs at 3.58 Å and in none at 3.94 Å. The real crystal's pattern can be another.", "Spin–orbit coupling is added to the collinear state by second variation. In r²SCAN the spin moments within atomic spheres are Mn ±3.18 μB.", "The spins lie in the plane at right angles to c. Along c they cost 0.0323 meV per magnetic atom more, so K = −0.186 MJ/m³, to within about 0.017 from the k-points and how they are summed.", "In meV per magnetic atom, the energy along a less that along c is made of +0.131 from spin–orbit coupling in second variation with smearing, +0.000 from removing the smearing and −0.163 from the dipolar fields between the atoms (without a sample's shape). Half the change in each element's spin–orbit energy is Mn +0.134, Al −0.003. That splits what two elements cause together equally between them, and would add up to the first part if second order were exact.", "Orbital moments are means over a site's atoms, projected on orthogonalised (Löwdin) atomic orbitals, in second variation, and positive where parallel to the atom's spin.", "The dipolar part is summed over the spin density of the run without spin–orbit coupling. It leaves out each atom's field on itself, taking an atom to be all the points that lie nearest to it. With touching spheres as the atoms, it would be −0.161 meV per magnetic atom, in place of −0.163.", "In its projected form, r²SCAN sees the spin density only along the direction that is being tested, so a tilt of the spins away from that direction has no exchange field.", "The finest k-mesh has 8,112 points. The directions' energies are summed on it by tetrahedra, which have no smearing but converge more slowly with the k-mesh. The density, the spin and orbital moments and the elements' shares have a Gaussian smearing of 0.1 eV. The PAW data and the cutoff, of 528 eV, are the defaults of the DFT code.", "The anisotropy is for 0 K, and includes the dipolar energy. We haven't tested the orbital moments against measurements. The anisotropy belongs to the distorted crystal, and can be quite different in space group Pm-3m, with which the relaxation began.", "The remaining notes are on the crystal's structure and ground state.", "The crystal's relaxation began in space group Pm-3m with 2 atoms in the primitive cell, and didn't keep that symmetry.", "Against the structure on which the magnetic orders were first compared, the lowest one's relaxation strains the crystal by up to 16.7%."]}, "run_times": {"this_property": ["r²SCAN single point (4 atoms, 1,014 k-points, spin-polarised): 8 s on 4 vCPUs (Intel Xeon).", "NumPy and SciPy, dipolar sum over the spin density: 1 s on 4 vCPUs (Intel Xeon).", "r²SCAN single point with force-theorem magnetic anisotropy, continued from the converged state (4 atoms, 1,014 k-points, 8,112-point k-mesh for the non-self-consistent bands, spin-polarised): 76 s on 4 vCPUs (Intel Xeon).", "Together these used 5.7 vCPU-minutes."]}}